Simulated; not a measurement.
{"formula": "Sr2Au2Bi", "space_group": "Cmmm", "property": "surface energy and work function", "of": {"face": "(0 4 1)", "termination": "Au, with Sr2Bi at 0.53 Å beneath it as cut"}, "method": {"name": "r²SCAN+rVV10 on a slab", "program": "dft", "known_error": "In our r²SCAN tests, work functions were 0.2 eV too low on average and up to 0.7 (37 faces of 16 crystals), and five elements' mean surface energies within 21% of measurement; compounds' are untested."}, "notes": ["The surface stress is rough: in our test on one face of a metal, it went from 0.8 to 1.9 N/m with the mesh and the thickness.", "The cut breaks 11.7 Sr–Au (3.25 to 3.27 Å), 7.8 Sr–Bi (3.61 Å), 5.9 Sr–Sr (3.87 to 3.90 Å) and 3.9 Au–Bi (3.09 Å) bonds per nm², for the two new faces together.", "The slab is bare and stoichiometric. A learned potential (PET-OMat) chose its cut and starting positions, from which r²SCAN+rVV10 relaxed it. A reconstruction may have been missed, and no other thickness was tried.", "The values leave out spin–orbit coupling."], "values": {"surface_energy_J_per_m2": 0.69, "work_function_eV": 3.02, "tensile_surface_stress_averaged_over_directions_N_per_m": 0.7, "outer_atoms_move_out_from_slab_middle_A": {"Au": -0.11}}, "structure": {"cell": {"a": 4.697, "b": 15.349, "c": 3.868}, "sites": [["Sr", "4i", 0, 0.127, 0], ["Au", "4j", 0, 0.2985, 0.5], ["Bi", "2c", 0.5, 0, 0.5]], "relaxed_in": "r²SCAN+rVV10", "starting_structure": "a calculated one from the Open Quantum Materials Database", "slab": {"atoms": 30, "thickness_A": 16.3, "surface_cell": {"a": 4.7, "b": 11.15, "gamma": 77.8}}}, "ground_state": {"method": "r²SCAN+rVV10", "program": "dft", "energy_above_hull_meV_per_atom": 11, "magnetic_order": "none"}, "run_times": {"this_property": ["The learned potential PET-OMat, first guess at the structure, which DFT may not use (5 atoms): 7 s on 4 vCPUs (AMD EPYC).", "The learned potential PET-OMat, screening and relaxations of candidate slabs, 3 runs (at most 112 atoms): from 23 s (1 face) to 1.9 min (12 faces) on 16 vCPUs, summing to 2.8 min.", "r²SCAN+rVV10 relaxation in a fixed cell, 4 runs (cell with vacuum): from 23 s (15 atoms, 50 k-points, 5 steps) to 82 s (30 atoms, 32 k-points, 6 steps) on 16 vCPUs (AMD EPYC), summing to 2.9 min.", "r²SCAN+rVV10 single point, 8 runs: from 7 s (5 atoms, 1,470 k-points) to 86 s (30 atoms, 60 k-points, cell with vacuum) on 16 vCPUs (AMD EPYC), summing to 3.9 min.", "Together these used 2.5 vCPU-hours.", "These runs were for 4 cuts of its faces together."]}}